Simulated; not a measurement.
{"formula": "Y3ZnSn2", "space_group": "Pnma", "property": "electric field gradients and quadrupole couplings", "method": {"name": "r²SCAN", "program": "dft", "known_error": "In our tests on 74 crystals, none a known magnet or with a U, 83 quadrupole couplings lay typically 10% from the measured ones, but small ones can be far off, and in four salts with nearly degenerate d orbitals Fe's Mössbauer splittings were mostly 1.6 to 3 times too large."}, "notes": ["The gradients are for atoms at rest. Vzz is the tensor's principal value of largest size. A coupling is the size of eQVzz/h, for the isotope's tabulated quadrupole moment Q (Stone, IAEA, INDC(NDS)-0833, 2021). A site's number counts its element's sites in the structure's order.", "Spin–orbit coupling is left out, which can move the gradients at and beside Sn. In our tests it moved some heavy elements' by next to nothing, and Bi's in Bi₂Se₃ by over half.", "The gradients are those of the magnetic state, whose order, uneven filling of the orbitals or slight distortion can give a site a gradient or an asymmetry that the structure's symmetry forbids. Where it makes a site's atoms differ, the largest is given. An NQR line leaves out the hyperfine field of that order, which would split it."], "caution": "Some of these results are doubtful; see the notes after them.", "values": {"sites": {"Y1": {"Vzz_1e21_V_per_m2": -1.64, "asymmetry": 0.96}, "Y2": {"Vzz_1e21_V_per_m2": 4.03, "asymmetry": 0.22}, "Y3": {"Vzz_1e21_V_per_m2": -1.92, "asymmetry": 0.54}, "Zn": {"Vzz_1e21_V_per_m2": -1.7, "asymmetry": 0.86, "Vzz_axis": "towards a neighbouring Y", "isotope": "67Zn", "quadrupole_coupling_size_MHz": 5.01, "highest_NQR_line_MHz": 1.36}, "Sn1": {"Vzz_1e21_V_per_m2": -8.83, "asymmetry": 0.93}, "Sn2": {"Vzz_1e21_V_per_m2": 6.5, "asymmetry": 0.7}}}, "structure": {"cell": {"a": 12.039, "b": 4.434, "c": 11.856}, "sites": [["Y", "4c", 0.0516, 0.25, 0.1247], ["Y", "4c", 0.2115, 0.25, 0.7994], ["Y", "4c", 0.3694, 0.25, 0.0645], ["Zn", "4c", 0.1424, 0.25, 0.3555], ["Sn", "4c", 0.3127, 0.25, 0.5038], ["Sn", "4c", 0.4834, 0.25, 0.8203]], "relaxed_in": "r²SCAN", "starting_structure": "a guess, made by putting other elements into a known structure and scaling its cell"}, "ground_state": {"method": "r²SCAN", "program": "dft", "energy_above_hull_meV_per_atom": 37, "magnetic_order": "ferromagnetic", "kind_of_order_is_decided_in_this_method": false}, "notes_on_the_results": {"notes": ["At Y1, Y2, Y3, Sn1 and Sn2, a coarser mesh of k-points may change the gradient by up to a quarter, or by 0.04 × 10²¹ V/m² where it is small.", "Where the asymmetry is near 1, Vzz's sign and axis say little.", "The remaining notes are on the crystal's structure and ground state.", "The magnetic order is undecided, since the lowest states are too close to rank with confidence. DFT often gives a metal weak moments that the real one lacks, so this one's may not be real."]}, "run_times": {"this_property": ["r²SCAN single point with electric field gradients, 2 runs (24 atoms, spin-polarised): 2.7 min (144 k-points) and 3.9 min (350 k-points) on 16 vCPUs (Intel Xeon)."]}}